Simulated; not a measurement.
{"formula": "Sr2MgRuO6", "space_group": "Fm-3m", "property": "band gap", "method": {"name": "HSE06, without phonons or spin–orbit coupling", "program": "The DFT code, with its own PAW data", "known_error": "In our one test on a magnet of a 4d or 5d metal HSE06's gap was about 2 eV wider than the measured one, and in 44 magnetic insulators of 3d metals it missed by 0.7 eV on average."}, "notes": ["The remaining notes are on the crystal's structure and ground state.", "Without a U, r²SCAN can turn an insulating oxide or halide with moments into a metal.", "r²SCAN can give a metal moments that are too large, or that the real one lacks, and can choose the wrong order."], "caution": "Some of these results are doubtful; see the notes after them.", "values": {"band_gap_eV": 0.41, "gap_type": null, "least_direct_gap_eV": null}, "structure": {"cell": {"a": 7.853}, "sites": [["Sr", "8c", 0.25, 0.25, 0.25], ["Mg", "4a", 0, 0, 0], ["Ru", "4b", 0.5, 0.5, 0.5], ["O", "24e", 0.2576, 0, 0]], "relaxed_in": "r²SCAN", "starting_structure": "a calculated one from the Open Quantum Materials Database"}, "ground_state": {"method": "r²SCAN", "program": "dft", "energy_above_hull_meV_per_atom": 0, "band_gap_eV": 0.0, "magnetic_order": "ferromagnetic"}, "notes_on_the_results": {"notes": ["By itself the majority spin has a gap of 0.41 eV, and the minority spin one of 1.51.", "The band edges were sought over the whole zone, but the least direct gap wasn't.", "HSE06's state is the lowest that the DFT code found in a search among other orbitals, spin states and valences, in the ground state's cell and magnetic order.", "It lies 17 meV per atom below the state that HSE06 reaches without a search, which has no gap.", "Its electrons have less symmetry than the structure, which wasn't relaxed in that state.", "A distortion would probably widen the gap.", "The search can miss a lower state, and doesn't try orders of the charges or orbitals that need a larger cell.", "The gap is from a k-mesh of 125 points, and changes by under 1% on one of 343.", "HSE06 can hold up moments and open a false gap in a compound of a 4d or 5d metal that is really a metal, as many ruthenates and molybdates are.", "The remaining notes are on the crystal's structure and ground state.", "The Ru ions lie on a symmetry axis and, by a rough count from the net moment, may have their d level partly filled. Uniform strains that split it led to no clearly lower state, but no run started from a Jahn–Teller distortion that alternates from ion to ion. So r²SCAN could have missed a gap that needs such a distortion, or an order of the orbitals or charges.", "The ground state leaves out spin–orbit coupling, which is strong on Ru, and can change or remove the moments, and with them the order and any gap."]}, "run_times": {"this_property": ["HSE06 single point (10 atoms, 5×5×5 k-mesh, spin-polarised): 56 s on 16 vCPUs (Intel Xeon).", "HSE06 search for a lower state of the electrons (10 atoms, 5×5×5 k-mesh, spin-polarised): 22 min on 16 vCPUs (Intel Xeon).", "HSE06 single point with a search for the band edges (10 atoms, 5×5×5 k-mesh, spin-polarised): 52 s on 16 vCPUs (Intel Xeon).", "HSE06 single point with a search for the band edges, on a denser k-mesh (10 atoms, 7×7×7 k-mesh, spin-polarised): 2.6 min on 16 vCPUs (Intel Xeon).", "Together these used 7.0 vCPU-hours."]}}